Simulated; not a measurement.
{"formula": "Rb2Na3InO4", "space_group": "Pnnm", "property": "effective masses", "method": {"name": "r²SCAN without spin–orbit coupling or phonons, as the bare bands' conductivity masses, averaged over each edge's carriers at 300 K", "program": "The DFT code and BoltzTraP2 26.3.1", "known_error": "We have no test on bands as narrow as its holes', whose masses depend strongly on the functional, and whose real carriers often hop as small polarons, while in our tests the electrons' masses of 12 semiconductors were 8% off HSE06's."}, "notes": ["A carrier's mass is the harmonic mean over directions.", "The distance to the next band is the least at one k-point, among the states within 0.1 eV of the edge.", "The remaining notes are on the crystal's structure and ground state.", "The gap in r²SCAN is typically 20 to 30% too narrow, by our tests."], "values": {"electron_mass_mₑ": 0.38, "electron_masses_by_direction_mₑ": {"along c": 0.37, "along a": 0.38, "along b": 0.39}, "electron_density_of_states_mass_mₑ": 0.37, "effective_density_of_conduction_states_at_300_K_per_cm3": 5.7e+18, "conduction_bottom_at": "Γ", "distance_to_the_next_conduction_band_eV": 1.59, "hole_mass_mₑ": 6.0, "hole_masses_by_direction_mₑ": {"along b": 3.5, "along c": 5.4, "along a": 38}, "hole_density_of_states_mass_mₑ": 13, "effective_density_of_valence_states_at_300_K_per_cm3": 1.1e+21, "valence_top_at": "Γ", "distance_to_the_next_valence_band_eV": 0.0}, "structure": {"cell": {"a": 9.608, "b": 9.785, "c": 7.424}, "sites": [["Rb", "4e", 0, 0, 0.2451], ["Rb", "4g", 0.2668, 0.2575, 0], ["Na", "4g", 0.2642, 0.9175, 0], ["Na", "8h", 0.0183, 0.3532, 0.2493], ["In", "4g", 0.2229, 0.6273, 0], ["O", "4g", 0.0629, 0.7741, 0], ["O", "4g", 0.4169, 0.7248, 0], ["O", "8h", 0.1925, 0.5175, 0.2351]], "relaxed_in": "r²SCAN", "starting_structure": "a calculated one from the Materials Project"}, "ground_state": {"method": "r²SCAN", "program": "dft", "energy_above_hull_meV_per_atom": 0, "magnetic_order": "none"}, "run_times": {"this_property": ["r²SCAN single point with band energies, 6 runs (40 atoms, 3×3×3 k-mesh): from 15 s (bands at 20 k-points) to 1.7 min (bands at 320 k-points) on 16 vCPUs (AMD EPYC), summing to 4.9 min.", "BoltzTraP2, band interpolation and Boltzmann transport (40 atoms, 23 bands, 411 irreducible k-points): 9 s on 4 vCPUs (AMD EPYC).", "Together these used 79 vCPU-minutes."]}}